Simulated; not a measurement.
{"formula": "Zr5Cu4Zn", "space_group": "P4/mmm", "property": "magnetic ground state among collinear orders", "method": {"name": "r²SCAN", "program": "dft", "known_error": "On metals with no moment on V to Ni or in an f shell in our tests, it told rightly whether a magnet has a net moment or is an antiferromagnet in 4 of 7, gave moments to 7 of 18 that have no magnetic order, and made weak magnets' moments several times too large. Its competing phases and elements may have used any of our builds. Put on one zero, their energies agreed within 0.13 meV per atom in nine of ten, but about one magnetic run in fifty ended in another state."}, "notes": ["The moments are spins alone, and a site's is that within a sphere whose radius is about 0.4 of its atom's shortest bond.", "A label such as Zr1 counts that element's sites, in the structure's order.", "r²SCAN can give a metal moments that are too large, or that the real one lacks, and can choose the wrong order."], "caution": "Some of these results are doubtful; see the notes after them.", "structure": {"cell": {"a": 3.265, "c": 16.454}, "sites": [["Zr", "1a", 0, 0, 0], ["Zr", "2g", 0, 0, 0.1983], ["Zr", "2g", 0, 0, 0.3961], ["Cu", "2h", 0.5, 0.5, 0.0975], ["Cu", "2h", 0.5, 0.5, 0.2999], ["Zn", "1d", 0.5, 0.5, 0.5]], "relaxed_in": "r²SCAN", "starting_structure": "a calculated one from the Alexandria database"}, "values": {"magnetic_order": "ferromagnetic", "kind_of_order_is_decided_in_this_method": false, "net_moment_μB_per_formula_unit": 2.92, "magnetisation_T": 0.19, "site_moments_μB": {"Zr1": 0.38, "Zr2": 0.44, "Zr3": 0.12, "Cu1": 0.1, "Cu2": 0.08}, "spin_polarisation_at_fermi_level_percent": -3, "list_of_orders": [{"order": "parallel spins", "energy_meV_per_magnetic_atom": 0}, {"order": "spins opposed in none of the Zr1–Zr2 pairs at 3.26 Å, none of the Zr1–Zr1 pairs at 3.27 Å and all of the Zr2–Zr2 pairs at 9.93 Å", "energy_meV_per_magnetic_atom": 1.3}, {"order": "spins opposed in half of the Zr1–Zr2 pairs at 3.26 Å, none of the Zr1–Zr1 pairs at 3.27 Å and all of the Zr2–Zr2 pairs at 9.93 Å", "energy_meV_per_magnetic_atom": 10.7}]}, "ground_state": {"method": "r²SCAN", "program": "dft", "energy_above_hull_meV_per_atom": 44}, "notes_on_the_results": {"notes": ["By their coarse meshes of k-points, the list's energies can be several meV off.", "The polarisation is averaged over about 0.1 eV, and is negative since it favours the minority spin.", "The magnetic order is undecided, since the lowest states are too close to rank with confidence. One of them has opposed spins and no net moment, and the values are for another.", "This is the lowest state found from 15 collinear starts. The list's distances and energies, per magnetic atom, are from rougher runs with fewer k-points, on the structure relaxed from parallel spins. With the full k-points, and relaxed only where that promised a gain, the best other state lies 2.2 meV per magnetic atom higher. The list leaves out further states, from +15.8 up. The atoms that count as magnetic here are 3/5 of the Zr."]}}